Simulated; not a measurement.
{"material": "OsO₂ on GaN(000-1)", "family": "contacts to nitride semiconductors", "design": {"semiconductor": "GaN", "face": "(000-1)", "contact": "OsO2"}, "name": "OsO₂ on GaN(000-1)", "semiconductor": "GaN", "semiconductor_face": "(000-1)", "contact": "OsO2", "contact_structure": "relaxed from COD 9007542", "contact_space_group": "P4_2/mnm", "spin": "none, so any magnetic order is left out", "terminating_element": null, "segregated_element": null, "method": "Periodic cells of alternating semiconductor and contact, each with two interfaces and its own orientation of the contact, which takes the strain. The learned potential PET-MAD chose each cell's endings and arrangement. Our DFT code then relaxed all but the semiconductor's middle in r²SCAN (PAW, 480 eV). A barrier joins r²SCAN's Fermi level to the bulk's HSE06 band edges through the electrostatic potential in that middle, with spin–orbit coupling in the valence edge. It is the named face's, and the interface energy is the mean of that face's and the opposite one's. The interface energy is against the bulk semiconductor and the strained contact, whose strain energy is the learned potential's, at the chemical potentials given, which are in the middle of any range that is left free, and against the pure element for any added atoms. That with no reservoir has each cell at the potentials that favour it least, of those that the two crystals allow. A relaxation has settled once its forces are under 0.12 eV/Å and the next step promises under 0.03 eV, or once they are under 0.35 eV/Å and two steps have gained under 0.03 eV.", "check_against_measurements": {"summary": "This method failed its comparison with measurements on such contacts. Against published electron barriers of 13 contacts on GaN and AlN, it was 1.16 eV off (root mean square), though studies of n-type and p-type layers differ by more than that among themselves. Within one study, the difference between two contacts was 1.00 eV off, which is worse than the 0.42 eV of predicting none. AlGaN₂, BN, most compounds and interface energies are unchecked. That comparison came before the search was made to favour stoichiometric faces, and a rerun of most of its cases was still worse than predicting none. The calculated gaps of GaN and AlN are 3.15 and 5.61 eV, against a measured 3.43 (Liu et al., MRS Proceedings) and 6.02 (Physical Review B 82, 075208, 2010). So these values are this method's, and aren't known to be a real contact's.", "properties": {}}, "notes": ["on this polar face the barrier is rough, as the potential's slope in the semiconductor's middle is followed in a straight line to the face", "every interface is clean and at 0 K; the search lets the outer 3 to 4 Å of each crystal mix, which for a reactive metal can take up most or all of the contact, as that may be only 11 Å thick", "the search is short and can miss the lowest arrangement, and the barriers have no image lowering or band bending", "the k-mesh is shifted to leave out the zone's centre, so states at a band's very edge aren't sampled; a negative barrier means that the Fermi level lies in the band, and its size is rough", "VASP supplied the band edges' small steps from the k-mesh to the true extrema, and the spin–orbit shift", "in choosing the cells, any more or less N than a stoichiometric face has was priced at whichever end of the semiconductor's range of chemical potentials favours it least", "the search could add or remove outer atoms, so the element that meets the contact needn't be the one that usually ends this face"], "caution": "Some of these results are doubtful; see the notes after them.", "electron_barrier_eV": 0.93, "hole_barrier_eV": 2.22, "hse06_band_gap_eV": 3.15, "interface_energy_J_per_m2": -1.04, "interface_energy_with_no_reservoir_J_per_m2": 0.55, "values_are": "means over the cells", "cells_without_a_result": 0, "barrier_standard_error_eV": 0.27, "barrier_standard_error_is": "from the 0.27 eV by which such a contact's cells usually scatter", "chemical_potentials_against_the_elements_eV": {"Ga": -0.65, "N": -0.65, "Os": -1.57, "O": -0.79}, "cells": [{"contact_face": "(101)", "contact_strains_percent": [0.6, -4.8], "area_angstrom2": 70.4, "formula": "Ga70N63O60Os24", "electron_barrier_eV": 0.93, "hole_barrier_eV": 2.22, "interface_energy_J_per_m2": -1.04, "rough_electron_barrier_at_the_opposite_face_eV": 0.63, "k_mesh": [6, 2, 1], "largest_force_eV_per_angstrom": 0.157, "relaxation_settled": true, "thickest_mixed_layer_angstrom": 0.0, "contact_atoms": 84, "contact_atoms_over_3.6_angstrom_from_the_semiconductors": 46, "structure_from_the_learned_potential": {"lattice_angstrom": [[4.783, 2.761, 0.0], [-6.377, 11.045, 0.0], [-1.938, -1.294, 34.374]], "species": ["O", "O", "O", "O", "O", "O", "Os", "Os", "Os", "Os", "Os", "Os", "O", "O", "O", "O", "O", "O", "O", "O", "O", "O", "O", "O", "Ga", "Ga", "Ga", "Ga", "Ga", "Ga", "Ga", "Ga", "N", "N", "N", "N", "N", "N", "N", "Ga", "Ga", "Ga", "Ga", "Ga", "Ga", "Ga", "N", "Ga", "N", "N", "N", "N", "N", "N", "N", "Ga", "Ga", "Ga", "Ga", "Ga", "Ga", "Ga", "Ga", "N", "N", "N", "N", "N", "N", "N", "N", "Ga", "Ga", "Ga", "Ga", "Ga", "Ga", "Ga", "Ga", "N", "N", "N", "N", "N", "N", "N", "N", "Ga", "Ga", "Ga", "Ga", "Ga", "Ga", "Ga", "Ga", "N", "N", "N", "N", "N", "N", "N", "N", "Ga", "Ga", "Ga", "Ga", "Ga", "Ga", "Ga", "Ga", "N", "N", "N", "N", "N", "N", "N", "N", "Ga", "Ga", "Ga", "Ga", "Ga", "Ga", "Ga", "Ga", "N", "N", "N", "N", "N", "N", "N", "N", "Ga", "Ga", "Ga", "Ga", "Ga", "Ga", "Ga", "Ga", "N", "N", "N", "N", "N", "N", "N", "N", "Ga", "Ga", "Ga", "Ga", "Ga", "Ga", "O", "O", "O", "O", "O", "O", "O", "O", "O", "O", "O", "O", "Os", "Os", "Os", "Os", "Os", "Os", "O", "O", "O", "O", "O", "O", "O", "O", "O", "O", "O", "O", "Os", "Os", "Os", "Os", "Os", "Os", "O", "O", "O", "O", "O", "O", "O", "O", "O", "O", "O", "O", "Os", "Os", "Os", "Os", "Os", "Os", "O", "O", "O", "O", "O", "O"], "cartesian_positions_angstrom": [[1.449, 1.47, -14.793], [1.862, 6.333, -14.734], [3.968, 2.608, -14.764], [-0.73, 5.234, -14.655], [-2.878, 8.888, -14.681], [-0.265, 9.935, -14.638], [-1.979, 10.44, -13.863], [2.276, 3.052, -13.878], [-5.442, 10.883, -13.848], [0.2, 6.754, -13.777], [-1.157, 3.482, -13.812], [-3.272, 7.216, -13.728], [0.582, 3.354, -13.234], [-1.148, 11.992, -13.204], [3.042, 4.602, -13.197], [-1.465, 7.258, -12.951], [-3.679, 10.829, -12.993], [1.037, 8.31, -12.825], [0.675, 5.737, -12.341], [0.389, 0.764, -12.353], [2.718, 2.248, -12.108], [-1.618, 4.159, -12.087], [-1.652, 9.854, -11.991], [-3.53, 8.093, -11.865], [-3.25, 11.596, -11.267], [-1.638, 8.099, -11.174], [-0.35, 10.723, -10.977], [1.544, 8.169, -10.855], [-0.021, 5.482, -10.644], [-1.614, 2.899, -10.639], [0.042, 0.159, -10.648], [1.695, 2.811, -10.591], [-1.579, 12.041, -10.229], [-1.688, 6.403, -10.172], [-0.114, 9.012, -10.108], [0.079, 3.663, -10.017], [3.242, 3.821, -9.994], [-4.678, 11.97, -9.994], [1.546, 6.447, -9.956], [-1.6, 11.977, -8.235], [-0.016, 9.134, -8.203], [-1.634, 6.423, -8.192], [-4.74, 11.963, -8.086], [0.026, 3.682, -8.063], [3.212, 3.734, -8.058], [1.581, 6.457, -8.054], [-0.035, 11.014, -7.554], [-3.196, 9.185, -7.709], [-6.353, 11.026, -7.496], [-1.597, 8.25, -7.478], [-3.142, 11.043, -7.472], [-0.036, 5.536, -7.47], [1.573, 8.308, -7.463], [1.629, 2.758, -7.447], [-1.586, 2.794, -7.422], [-4.822, 8.257, -5.512], [-3.181, 11.075, -5.474], [-3.187, 5.525, -5.518], [-1.57, 8.248, -5.484], [-1.591, 2.772, -5.482], [-0.007, 5.522, -5.514], [0.006, 0.002, -5.528], [1.602, 2.772, -5.496], [-1.588, 11.97, -4.878], [-4.782, 11.965, -4.881], [-0.006, 9.2, -4.88], [-3.198, 9.193, -4.931], [1.585, 6.449, -4.876], [-1.6, 6.433, -4.867], [3.203, 3.68, -4.875], [0.008, 3.687, -4.869], [-1.594, 11.965, -2.917], [-4.783, 11.965, -2.917], [0.0, 9.204, -2.917], [-3.188, 9.204, -2.917], [1.594, 6.443, -2.917], [-1.594, 6.443, -2.917], [3.188, 3.682, -2.917], [0.0, 3.682, -2.917], [-4.783, 8.284, -2.277], [-3.188, 11.045, -2.277], [-3.188, 5.522, -2.277], [-1.594, 8.284, -2.277], [-1.594, 2.761, -2.277], [0.0, 5.522, -2.277], [0.0, 0.0, -2.277], [1.594, 2.761, -2.277], [-4.783, 8.284, -0.32], [-3.188, 11.045, -0.32], [-3.188, 5.522, -0.32], [-1.594, 8.284, -0.32], [-1.594, 2.761, -0.32], [0.0, 5.522, -0.32], [0.0, 0.0, -0.32], [1.594, 2.761, -0.32], [-1.594, 11.965, 0.32], [-4.783, 11.965, 0.32], [0.0, 9.204, 0.32], [-3.188, 9.204, 0.32], [1.594, 6.443, 0.32], [-1.594, 6.443, 0.32], [3.188, 3.682, 0.32], [0.0, 3.682, 0.32], [-1.594, 11.965, 2.277], [-4.783, 11.965, 2.277], [0.0, 9.204, 2.277], [-3.188, 9.204, 2.277], [1.594, 6.443, 2.277], [-1.594, 6.443, 2.277], [3.188, 3.682, 2.277], [0.0, 3.682, 2.277], [-4.783, 8.284, 2.917], [-3.188, 11.045, 2.917], [-3.188, 5.522, 2.917], [-1.594, 8.284, 2.917], [-1.594, 2.761, 2.917], [0.0, 5.522, 2.917], [0.0, 0.0, 2.917], [1.594, 2.761, 2.917], [-4.787, 8.278, 4.883], [-3.188, 11.044, 4.878], [-3.194, 5.531, 4.871], [-1.606, 8.29, 4.879], [-1.58, 2.762, 4.857], [-0.002, 5.529, 4.859], [0.005, -0.001, 4.868], [1.608, 2.771, 4.851], [-1.592, 11.952, 5.518], [-4.775, 11.981, 5.488], [-0.018, 9.203, 5.563], [-3.2, 9.201, 5.579], [1.603, 6.448, 5.454], [-1.606, 6.458, 5.506], [3.194, 3.685, 5.488], [0.018, 3.681, 5.474], [1.56, 6.387, 7.387], [0.042, 3.763, 7.413], [1.516, 0.936, 7.429], [3.284, 3.664, 7.437], [-1.55, 6.38, 7.458], [-1.622, 12.044, 7.472], [-0.016, 9.17, 7.519], [-3.218, 9.208, 7.537], [-1.54, 2.774, 7.988], [0.02, 5.531, 8.073], [1.596, 8.248, 8.055], [-6.355, 11.054, 8.096], [-3.238, 11.095, 8.097], [1.648, 2.796, 8.103], [-0.046, 11.009, 8.201], [-1.645, 8.258, 8.228], [-1.519, 3.05, 9.868], [1.792, 7.813, 9.916], [-3.46, 11.342, 9.948], [1.694, 3.024, 9.964], [-0.221, 11.212, 10.066], [-1.499, 7.926, 10.09], [0.195, 8.049, 10.763], [-4.123, 9.896, 10.76], [-1.853, 11.59, 10.76], [0.069, 2.858, 10.771], [-2.021, 6.337, 10.811], [2.424, 4.458, 10.79], [2.301, 1.637, 11.242], [-1.904, 8.888, 11.715], [-4.388, 7.692, 11.713], [-0.166, 0.361, 11.923], [2.447, 6.845, 11.854], [0.205, 5.267, 12.03], [0.583, 1.907, 12.498], [-2.259, 12.53, 12.501], [-0.143, 8.84, 12.614], [-3.593, 9.263, 12.601], [-1.467, 5.627, 12.63], [1.928, 5.166, 12.62], [1.54, 3.4, 13.398], [-2.713, 10.84, 13.418], [-3.15, 6.099, 13.495], [-5.296, 9.689, 13.438], [-1.06, 2.391, 13.469], [-0.62, 7.2, 13.528], [1.208, 1.234, 14.301], [-0.94, 4.972, 14.442], [-3.026, 8.631, 14.392], [3.792, 2.27, 14.336], [1.655, 5.967, 14.426], [-0.432, 9.679, 14.391], [2.124, 2.766, 15.192], [-0.0, 6.503, 15.287], [-2.108, 10.167, 15.228], [-1.328, 3.254, 15.256], [-3.433, 6.954, 15.275], [-5.578, 10.601, 15.193], [3.051, 4.305, 16.064], [0.935, 8.027, 16.144], [-1.179, 11.686, 16.092], [0.471, 3.29, 16.084], [-1.655, 6.994, 16.149], [-3.789, 10.654, 16.059], [2.722, 2.129, 16.984], [0.598, 5.847, 17.061], [-1.525, 9.506, 17.026], [0.534, 0.407, 16.974], [-1.603, 4.098, 17.048], [-3.7, 7.78, 17.06], [3.656, 3.653, 17.834], [1.517, 7.373, 17.939], [-0.599, 11.022, 17.88], [0.201, 4.145, 17.871], [-1.919, 7.834, 17.937], [-4.062, 11.486, 17.84], [-0.192, 2.426, 18.696], [-2.331, 6.146, 18.817], [-4.447, 9.792, 18.705], [1.999, 4.182, 18.714], [-0.142, 7.865, 18.831], [-2.275, 11.517, 18.719]]}, "structure_relaxed_in_r2scan": {"lattice_angstrom": [[4.783, 2.761, 0.0], [-6.377, 11.045, 0.0], [-1.866, -1.355, 34.354]], "species": ["O", "O", "O", "O", "O", "O", "Os", "Os", "Os", "Os", "Os", "Os", "O", "O", "O", "O", "O", "O", "O", "O", "O", "O", "O", "O", "Ga", "Ga", "Ga", "Ga", "Ga", "Ga", "Ga", "Ga", "N", "N", "N", "N", "N", "N", "N", "Ga", "Ga", "Ga", "Ga", "Ga", "Ga", "Ga", "N", "Ga", "N", "N", "N", "N", "N", "N", "N", "Ga", "Ga", "Ga", "Ga", "Ga", "Ga", "Ga", "Ga", "N", "N", "N", "N", "N", "N", "N", "N", "Ga", "Ga", "Ga", "Ga", "Ga", "Ga", "Ga", "Ga", "N", "N", "N", "N", "N", "N", "N", "N", "Ga", "Ga", "Ga", "Ga", "Ga", "Ga", "Ga", "Ga", "N", "N", "N", "N", "N", "N", "N", "N", "Ga", "Ga", "Ga", "Ga", "Ga", "Ga", "Ga", "Ga", "N", "N", "N", "N", "N", "N", "N", "N", "Ga", "Ga", "Ga", "Ga", "Ga", "Ga", "Ga", "Ga", "N", "N", "N", "N", "N", "N", "N", "N", "Ga", "Ga", "Ga", "Ga", "Ga", "Ga", "Ga", "Ga", "N", "N", "N", "N", "N", "N", "N", "N", "Ga", "Ga", "Ga", "Ga", "Ga", "Ga", "O", "O", "O", "O", "O", "O", "O", "O", "O", "O", "O", "O", "Os", "Os", "Os", "Os", "Os", "Os", "O", "O", "O", "O", "O", "O", "O", "O", "O", "O", "O", "O", "Os", "Os", "Os", "Os", "Os", "Os", "O", "O", "O", "O", "O", "O", "O", "O", "O", "O", "O", "O", "Os", "Os", "Os", "Os", "Os", "Os", "O", "O", "O", "O", "O", "O"], "cartesian_positions_angstrom": [[1.44, 1.545, -14.798], [1.855, 6.414, -14.737], [3.939, 2.732, -14.746], [-0.744, 5.324, -14.677], [-2.873, 8.95, -14.669], [-0.271, 10.012, -14.656], [-1.981, 10.521, -13.876], [2.279, 3.148, -13.839], [-5.44, 10.997, -13.833], [0.19, 6.82, -13.8], [-1.18, 3.567, -13.815], [-3.281, 7.28, -13.754], [0.561, 3.429, -13.318], [-1.164, 12.092, -13.304], [3.0, 4.718, -12.97], [-1.47, 7.335, -12.972], [-3.686, 10.898, -12.969], [1.036, 8.372, -12.848], [0.649, 5.795, -12.348], [0.405, 0.877, -12.3], [2.741, 2.307, -12.074], [-1.644, 4.271, -12.07], [-1.642, 9.904, -12.006], [-3.53, 8.139, -11.85], [-3.252, 11.624, -11.263], [-1.651, 8.121, -11.196], [-0.338, 10.717, -10.966], [1.572, 8.129, -10.902], [-0.063, 5.461, -10.678], [-1.646, 2.84, -10.756], [0.042, 0.174, -10.644], [1.699, 2.804, -10.565], [-1.573, 12.05, -10.222], [-1.702, 6.411, -10.166], [-0.11, 8.994, -10.118], [0.053, 3.634, -10.051], [3.245, 3.809, -9.955], [-4.668, 11.964, -9.962], [1.538, 6.408, -9.976], [-1.597, 11.984, -8.249], [-0.008, 9.12, -8.226], [-1.636, 6.413, -8.216], [-4.742, 11.963, -8.076], [0.011, 3.672, -8.103], [3.21, 3.735, -8.053], [1.581, 6.44, -8.092], [-0.031, 11.01, -7.55], [-3.19, 9.184, -7.738], [-6.352, 11.022, -7.47], [-1.596, 8.243, -7.476], [-3.136, 11.041, -7.46], [-0.038, 5.524, -7.472], [1.574, 8.293, -7.465], [1.618, 2.762, -7.433], [-1.588, 2.794, -7.409], [-4.819, 8.253, -5.525], [-3.179, 11.068, -5.48], [-3.187, 5.517, -5.532], [-1.572, 8.243, -5.496], [-1.592, 2.774, -5.487], [-0.009, 5.516, -5.53], [0.004, -0.003, -5.524], [1.597, 2.772, -5.5], [-1.585, 11.964, -4.868], [-4.778, 11.963, -4.871], [-0.006, 9.197, -4.877], [-3.198, 9.189, -4.914], [1.581, 6.446, -4.867], [-1.6, 6.429, -4.862], [3.202, 3.679, -4.864], [0.007, 3.687, -4.856], [-1.594, 11.965, -2.917], [-4.783, 11.965, -2.917], [0.0, 9.204, -2.917], [-3.188, 9.204, -2.917], [1.594, 6.443, -2.917], [-1.594, 6.443, -2.917], [3.188, 3.682, -2.917], [0.0, 3.682, -2.917], [-4.783, 8.284, -2.277], [-3.188, 11.045, -2.277], [-3.188, 5.522, -2.277], [-1.594, 8.284, -2.277], [-1.594, 2.761, -2.277], [0.0, 5.522, -2.277], [0.0, 0.0, -2.277], [1.594, 2.761, -2.277], [-4.783, 8.284, -0.32], [-3.188, 11.045, -0.32], [-3.188, 5.522, -0.32], [-1.594, 8.284, -0.32], [-1.594, 2.761, -0.32], [0.0, 5.522, -0.32], [0.0, 0.0, -0.32], [1.594, 2.761, -0.32], [-1.594, 11.965, 0.32], [-4.783, 11.965, 0.32], [0.0, 9.204, 0.32], [-3.188, 9.204, 0.32], [1.594, 6.443, 0.32], [-1.594, 6.443, 0.32], [3.188, 3.682, 0.32], [0.0, 3.682, 0.32], [-1.594, 11.965, 2.277], [-4.783, 11.965, 2.277], [0.0, 9.204, 2.277], [-3.188, 9.204, 2.277], [1.594, 6.443, 2.277], [-1.594, 6.443, 2.277], [3.188, 3.682, 2.277], [0.0, 3.682, 2.277], [-4.783, 8.284, 2.917], [-3.188, 11.045, 2.917], [-3.188, 5.522, 2.917], [-1.594, 8.284, 2.917], [-1.594, 2.761, 2.917], [0.0, 5.522, 2.917], [0.0, 0.0, 2.917], [1.594, 2.761, 2.917], [-4.795, 8.276, 4.882], [-3.191, 11.044, 4.875], [-3.193, 5.525, 4.876], [-1.61, 8.281, 4.882], [-1.582, 2.767, 4.858], [-0.004, 5.526, 4.873], [-0.002, -0.0, 4.873], [1.603, 2.774, 4.858], [-1.596, 11.955, 5.513], [-4.778, 11.98, 5.47], [-0.015, 9.195, 5.549], [-3.206, 9.201, 5.548], [1.606, 6.444, 5.472], [-1.607, 6.451, 5.514], [3.19, 3.699, 5.492], [0.012, 3.679, 5.492], [1.559, 6.386, 7.416], [0.041, 3.762, 7.448], [1.522, 0.927, 7.413], [3.274, 3.686, 7.448], [-1.551, 6.388, 7.484], [-1.625, 12.039, 7.482], [-0.029, 9.168, 7.504], [-3.239, 9.206, 7.503], [-1.556, 2.813, 8.079], [0.019, 5.531, 8.077], [1.596, 8.228, 8.072], [-6.364, 11.065, 8.074], [-3.241, 11.082, 8.067], [1.652, 2.778, 8.076], [-0.053, 11.002, 8.169], [-1.663, 8.27, 8.168], [-1.405, 2.89, 9.95], [1.66, 7.969, 9.939], [-3.445, 11.28, 9.934], [1.795, 2.871, 9.947], [-0.203, 11.121, 10.07], [-1.638, 8.094, 10.07], [0.073, 8.172, 10.693], [-4.049, 9.797, 10.688], [-1.836, 11.603, 10.706], [0.184, 2.832, 10.771], [-2.046, 6.444, 10.71], [2.531, 4.281, 10.77], [2.325, 1.528, 11.27], [-1.926, 8.93, 11.769], [-4.403, 7.687, 11.766], [-0.136, 0.321, 11.968], [2.488, 6.793, 11.247], [0.201, 5.274, 11.962], [0.591, 1.89, 12.506], [-2.248, 12.472, 12.481], [-0.16, 8.817, 12.612], [-3.615, 9.27, 12.608], [-1.489, 5.649, 12.483], [1.922, 5.122, 12.502], [1.522, 3.416, 13.38], [-2.701, 10.848, 13.444], [-3.125, 6.053, 13.448], [-5.299, 9.682, 13.447], [-1.081, 2.411, 13.388], [-0.651, 7.156, 13.456], [1.202, 1.25, 14.322], [-0.931, 4.949, 14.323], [-3.025, 8.632, 14.392], [3.798, 2.267, 14.317], [1.666, 5.976, 14.32], [-0.413, 9.64, 14.395], [2.141, 2.784, 15.172], [0.015, 6.474, 15.206], [-2.088, 10.159, 15.228], [-1.326, 3.264, 15.181], [-3.402, 6.924, 15.243], [-5.562, 10.604, 15.186], [3.074, 4.331, 16.041], [0.96, 7.999, 16.092], [-1.147, 11.689, 16.086], [0.482, 3.303, 16.041], [-1.615, 6.968, 16.112], [-3.765, 10.668, 16.061], [2.753, 2.15, 16.958], [0.635, 5.835, 16.995], [-1.493, 9.5, 17.01], [0.568, 0.422, 16.966], [-1.575, 4.108, 16.982], [-3.667, 7.758, 17.024], [3.691, 3.682, 17.828], [1.548, 7.367, 17.894], [-0.554, 11.025, 17.858], [0.234, 4.149, 17.833], [-1.877, 7.818, 17.906], [-4.018, 11.509, 17.843], [-0.153, 2.464, 18.689], [-2.299, 6.14, 18.771], [-4.399, 9.805, 18.678], [2.025, 4.176, 18.694], [-0.094, 7.859, 18.799], [-2.208, 11.537, 18.684]]}}], "notes_on_the_results": {"notes": ["a negative interface energy may mean that the two crystals gain by reacting, or may come from where a free chemical potential was put in its range. The barrier is that of the arrangements found, and another search could give a different one", "the search could add or remove atoms at the chemical potentials given, as if from a reservoir, and the interface energy includes what that gained; had the two crystals been their only source, with pure elements left over, the same cells would give 0.55 J/m², or less if those elements reacted in turn"]}, "run_times": ["structure search with the learned potential PET-MAD (217 atoms): 906 s on 16 vCPUs (Intel Xeon).", "r²SCAN relaxation in our DFT code (217 atoms): 598 s on 16 vCPUs (AMD EPYC).", "r²SCAN single point in our DFT code (217 atoms): 1,042 s on 16 vCPUs (AMD EPYC)."]}